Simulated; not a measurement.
{"series": "Core levels after adsorption of GeF4 on the metals, nitrides and oxides that meet in selective deposition", "what_changes": "the surface", "about": "These values are gathered from the members' own records, and the series may have further members that aren't given here. A pair of members is compared in the methods that have both. The methods disagree on it if two put it in opposite orders, each by more than any stated margin, and it's otherwise too close to tell if one is within that margin. Signs are counted likewise. A percentage is null where the mean size is within the margin. Agreement between methods doesn't show that they're right.", "quantities": [{"quantity": "shift from free GeF4's Ge bonded to 4 F, in eV", "methods_and_checks": ["Plane-wave PAW DFT in VASP 6.6.1, as the difference of total energies with and without a core hole, corrected on a surface for the hole's periodic images. Each functional takes the same structure, which r²SCAN+rVV10 in our DFT code relaxed, mostly from a learned potential's proposal. Each element's binding energies are tied to one measured line, so the functionals' agreement on their size shows little, and it's their changes between members that test them. The runs have a frozen core, and on our test molecules r²SCAN's 2p shifts of Al, Si, P and S were on average 6 to 7% larger than all-electron PySCF's, by up to 0.6 eV, and some metals' were off by as large a share or more. A small shift whose initial- and final-state parts nearly cancel can be off by a larger one. A member with unlike atoms of an element gives the sort that its note names. Unless the quantity names an element, that atom can be of another element from one member to the next, as the one that binds comes first. Outside metals each face has its own zero, its vacuum level, so a change of binding energy between faces includes that of their potentials, and spectra wouldn't show it as it stands. Members can differ in their site and coverage, and their own records have the known errors."], "members": [{"member": "bare Cu(111)", "note": "3d5/2 of Ge in GeF4, bonded to 4 F, and to Cu of the surface; counted from free GeF4's Ge bonded to 4 F; its sort is unchecked against measurements", "r²SCAN": -6.17, "RPBE": -6.11, "PBEsol": -5.99}, {"member": "hydroxylated α-Al₂O₃(0001), with 15.3 bridging OH per nm²", "note": "3d5/2 of Ge in GeF4, bonded to 4 F, and to O of the surface; counted from free GeF4's Ge bonded to 4 F; its own record has a doubt; its sort is unchecked against measurements. Its energy was slow to settle, probably as electrons drifted into a level that the hole pulls down, so every functional's value may include some or all of that transfer.", "r²SCAN": -3.74, "HSE06": -3.75, "PBEsol": -3.78}, {"member": "α-cristobalite SiO₂(101) with 4.9 single silanols per nm²", "note": "3d5/2 of Ge in GeF4, bonded to 4 F, and to O of the surface; counted from free GeF4's Ge bonded to 4 F; its own record has a doubt; its sort is unchecked against measurements", "r²SCAN": -1.77, "HSE06": -1.73, "PBEsol": -1.83}], "agreement": {"margin": 0.1, "all methods": {"on_each_member's_sign": {"agree": 3, "disagree": 0}, "on_each_pair's_order": {"agree": 3, "disagree": 0}}, "PBEsol against r²SCAN": {"on_each_member's_sign": {"agree": 3, "disagree": 0}, "on_each_pair's_order": {"agree": 3, "disagree": 0}, "mean_difference": 0.0267, "mean_absolute_difference_as_percent_of_the_mean_size": 2.4, "mean_absolute_difference_in_changes_between_members_as_percent_of_their_mean_size": 5.5}, "HSE06 against r²SCAN": {"on_each_member's_sign": {"agree": 2, "disagree": 0}, "on_each_pair's_order": {"agree": 1, "disagree": 0}, "mean_difference": 0.015, "mean_absolute_difference_as_percent_of_the_mean_size": 0.9, "mean_absolute_difference_in_changes_between_members_as_percent_of_their_mean_size": 2.5}}}, {"quantity": "shift from free GeF4's F bonded to Ge, in eV", "methods_and_checks": ["Plane-wave PAW DFT in VASP 6.6.1, as the difference of total energies with and without a core hole, corrected on a surface for the hole's periodic images. Each functional takes the same structure, which r²SCAN+rVV10 in our DFT code relaxed, mostly from a learned potential's proposal. Each element's binding energies are tied to one measured line, so the functionals' agreement on their size shows little, and it's their changes between members that test them. The runs have a frozen core, and on our test molecules r²SCAN's 2p shifts of Al, Si, P and S were on average 6 to 7% larger than all-electron PySCF's, by up to 0.6 eV, and some metals' were off by as large a share or more. A small shift whose initial- and final-state parts nearly cancel can be off by a larger one. A member with unlike atoms of an element gives the sort that its note names. Unless the quantity names an element, that atom can be of another element from one member to the next, as the one that binds comes first. Outside metals each face has its own zero, its vacuum level, so a change of binding energy between faces includes that of their potentials, and spectra wouldn't show it as it stands. Members can differ in their site and coverage, and their own records have the known errors."], "members": [{"member": "bare Cu(111)", "note": "1s of F in GeF4, bonded to Ge, and to Cu of the surface; the mean of 2 at -6.03 and 1 at -5.13 in r²SCAN; counted from free GeF4's F bonded to Ge; its sort is unchecked against measurements", "r²SCAN": -5.73, "RPBE": -5.8, "PBEsol": -5.62}, {"member": "hydroxylated α-Al₂O₃(0001), with 15.3 bridging OH per nm²", "note": "1s of F in GeF4, bonded to Ge; counted from free GeF4's F bonded to Ge; its own record has a doubt; its sort is unchecked against measurements", "r²SCAN": -3.84, "HSE06": -3.9, "PBEsol": -3.85}, {"member": "α-cristobalite SiO₂(101) with 4.9 single silanols per nm²", "note": "1s of F in GeF4, bonded to Ge; the mean of 1 at -2.26 and 3 at -1.70 in r²SCAN; counted from free GeF4's F bonded to Ge; its own record has a doubt; its sort is unchecked against measurements", "r²SCAN": -1.84, "HSE06": -1.85, "PBEsol": -1.89}], "agreement": {"margin": 0.1, "all methods": {"on_each_member's_sign": {"agree": 3, "disagree": 0}, "on_each_pair's_order": {"agree": 3, "disagree": 0}}, "PBEsol against r²SCAN": {"on_each_member's_sign": {"agree": 3, "disagree": 0}, "on_each_pair's_order": {"agree": 3, "disagree": 0}, "mean_difference": 0.0167, "mean_absolute_difference_as_percent_of_the_mean_size": 1.5, "mean_absolute_difference_in_changes_between_members_as_percent_of_their_mean_size": 4.1}, "HSE06 against r²SCAN": {"on_each_member's_sign": {"agree": 2, "disagree": 0}, "on_each_pair's_order": {"agree": 1, "disagree": 0}, "mean_difference": -0.035, "mean_absolute_difference_as_percent_of_the_mean_size": 1.2, "mean_absolute_difference_in_changes_between_members_as_percent_of_their_mean_size": 2.5}}}, {"quantity": "shift from the substrate's own line, of a surface atom that the species has changed, in eV", "methods_and_checks": ["Plane-wave PAW DFT in VASP 6.6.1, as the difference of total energies with and without a core hole, corrected on a surface for the hole's periodic images. Each functional takes the same structure, which r²SCAN+rVV10 in our DFT code relaxed, mostly from a learned potential's proposal. Each element's binding energies are tied to one measured line, so the functionals' agreement on their size shows little, and it's their changes between members that test them. The runs have a frozen core, and on our test molecules r²SCAN's 2p shifts of Al, Si, P and S were on average 6 to 7% larger than all-electron PySCF's, by up to 0.6 eV, and some metals' were off by as large a share or more. A small shift whose initial- and final-state parts nearly cancel can be off by a larger one. A member with unlike atoms of an element gives the sort that its note names. Unless the quantity names an element, that atom can be of another element from one member to the next, as the one that binds comes first. Outside metals each face has its own zero, its vacuum level, so a change of binding energy between faces includes that of their potentials, and spectra wouldn't show it as it stands. Members can differ in their site and coverage, and their own records have the known errors."], "members": [{"member": "bare Cu(111)", "note": "2p3/2 of surface Cu bonded to 9 Cu, and to F of the species; its sort is unchecked against measurements", "r²SCAN": -0.48, "RPBE": -0.49, "PBEsol": -0.48}, {"member": "hydroxylated α-Al₂O₃(0001), with 15.3 bridging OH per nm²", "note": "1s of surface O bonded to H and Al, and to Ge of the species; its own record has a doubt; its sort is unchecked against measurements", "r²SCAN": 3.0, "HSE06": 3.06, "PBEsol": 2.82}, {"member": "α-cristobalite SiO₂(101) with 4.9 single silanols per nm²", "note": "1s of surface O bonded to H and Si, and to Ge of the species; its own record has a doubt; its sort is unchecked against measurements", "r²SCAN": 1.61, "HSE06": 1.64, "PBEsol": 1.54}], "agreement": {"margin": 0.1, "all methods": {"on_each_member's_sign": {"agree": 3, "disagree": 0}, "on_each_pair's_order": {"agree": 3, "disagree": 0}}, "PBEsol against r²SCAN": {"on_each_member's_sign": {"agree": 3, "disagree": 0}, "on_each_pair's_order": {"agree": 3, "disagree": 0}, "mean_difference": -0.0833, "mean_absolute_difference_as_percent_of_the_mean_size": 4.9, "mean_absolute_difference_in_changes_between_members_as_percent_of_their_mean_size": 5.2}, "HSE06 against r²SCAN": {"on_each_member's_sign": {"agree": 2, "disagree": 0}, "on_each_pair's_order": {"agree": 1, "disagree": 0}, "mean_difference": 0.045, "mean_absolute_difference_as_percent_of_the_mean_size": 2.0, "mean_absolute_difference_in_changes_between_members_as_percent_of_their_mean_size": 2.2}}}, {"quantity": "Ge 3d5/2 binding energy from the clean face's vacuum level, in eV", "methods_and_checks": ["Plane-wave PAW DFT in VASP 6.6.1, as the difference of total energies with and without a core hole, corrected on a surface for the hole's periodic images. Each functional takes the same structure, which r²SCAN+rVV10 in our DFT code relaxed, mostly from a learned potential's proposal. Each element's binding energies are tied to one measured line, so the functionals' agreement on their size shows little, and it's their changes between members that test them. The runs have a frozen core, and on our test molecules r²SCAN's 2p shifts of Al, Si, P and S were on average 6 to 7% larger than all-electron PySCF's, by up to 0.6 eV, and some metals' were off by as large a share or more. A small shift whose initial- and final-state parts nearly cancel can be off by a larger one. A member with unlike atoms of an element gives the sort that its note names. Unless the quantity names an element, that atom can be of another element from one member to the next, as the one that binds comes first. Outside metals each face has its own zero, its vacuum level, so a change of binding energy between faces includes that of their potentials, and spectra wouldn't show it as it stands. Members can differ in their site and coverage, and their own records have the known errors."], "members": [{"member": "hydroxylated α-Al₂O₃(0001), with 15.3 bridging OH per nm²", "note": "3d5/2 of Ge in GeF4, bonded to 4 F, and to O of the surface; its own record has a doubt; its sort is unchecked against measurements. Its energy was slow to settle, probably as electrons drifted into a level that the hole pulls down, so every functional's value may include some or all of that transfer.", "r²SCAN": 37.33, "HSE06": 37.5, "PBEsol": 37.12}, {"member": "α-cristobalite SiO₂(101) with 4.9 single silanols per nm²", "note": "3d5/2 of Ge in GeF4, bonded to 4 F, and to O of the surface; its own record has a doubt; its sort is unchecked against measurements", "r²SCAN": 39.3, "HSE06": 39.52, "PBEsol": 39.07}], "agreement": {"margin": 0.1, "all methods": {"on_each_member's_sign": {"agree": 2, "disagree": 0}, "on_each_pair's_order": {"agree": 1, "disagree": 0}}, "HSE06 against r²SCAN": {"on_each_member's_sign": {"agree": 2, "disagree": 0}, "on_each_pair's_order": {"agree": 1, "disagree": 0}, "mean_difference": 0.195, "mean_absolute_difference_as_percent_of_the_mean_size": 0.5, "mean_absolute_difference_in_changes_between_members_as_percent_of_their_mean_size": 2.5}, "PBEsol against r²SCAN": {"on_each_member's_sign": {"agree": 2, "disagree": 0}, "on_each_pair's_order": {"agree": 1, "disagree": 0}, "mean_difference": -0.22, "mean_absolute_difference_as_percent_of_the_mean_size": 0.6, "mean_absolute_difference_in_changes_between_members_as_percent_of_their_mean_size": 1.0}}}, {"quantity": "F 1s binding energy from the clean face's vacuum level, in eV", "methods_and_checks": ["Plane-wave PAW DFT in VASP 6.6.1, as the difference of total energies with and without a core hole, corrected on a surface for the hole's periodic images. Each functional takes the same structure, which r²SCAN+rVV10 in our DFT code relaxed, mostly from a learned potential's proposal. Each element's binding energies are tied to one measured line, so the functionals' agreement on their size shows little, and it's their changes between members that test them. The runs have a frozen core, and on our test molecules r²SCAN's 2p shifts of Al, Si, P and S were on average 6 to 7% larger than all-electron PySCF's, by up to 0.6 eV, and some metals' were off by as large a share or more. A small shift whose initial- and final-state parts nearly cancel can be off by a larger one. A member with unlike atoms of an element gives the sort that its note names. Unless the quantity names an element, that atom can be of another element from one member to the next, as the one that binds comes first. Outside metals each face has its own zero, its vacuum level, so a change of binding energy between faces includes that of their potentials, and spectra wouldn't show it as it stands. Members can differ in their site and coverage, and their own records have the known errors."], "members": [{"member": "hydroxylated α-Al₂O₃(0001), with 15.3 bridging OH per nm²", "note": "1s of F in GeF4, bonded to Ge; its own record has a doubt; its sort is unchecked against measurements", "r²SCAN": 690.01, "HSE06": 689.96, "PBEsol": 689.98}, {"member": "α-cristobalite SiO₂(101) with 4.9 single silanols per nm²", "note": "1s of F in GeF4, bonded to Ge; the mean of 1 at 691.60 and 3 at 692.15 in r²SCAN; its own record has a doubt; its sort is unchecked against measurements", "r²SCAN": 692.01, "HSE06": 692.01, "PBEsol": 691.95}], "agreement": {"margin": 0.1, "all methods": {"on_each_member's_sign": {"agree": 2, "disagree": 0}, "on_each_pair's_order": {"agree": 1, "disagree": 0}}, "HSE06 against r²SCAN": {"on_each_member's_sign": {"agree": 2, "disagree": 0}, "on_each_pair's_order": {"agree": 1, "disagree": 0}, "mean_difference": -0.025, "mean_absolute_difference_as_percent_of_the_mean_size": 0.0, "mean_absolute_difference_in_changes_between_members_as_percent_of_their_mean_size": 2.5}, "PBEsol against r²SCAN": {"on_each_member's_sign": {"agree": 2, "disagree": 0}, "on_each_pair's_order": {"agree": 1, "disagree": 0}, "mean_difference": -0.045, "mean_absolute_difference_as_percent_of_the_mean_size": 0.0, "mean_absolute_difference_in_changes_between_members_as_percent_of_their_mean_size": 1.5}}}]}